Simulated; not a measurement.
{"formula": "K3Cu3As2", "space_group": "R-3m", "property": "large polarons", "method": {"name": "r²SCAN, by Fröhlich's model and Feynman's solution of it, from the band masses, the Born charges and the vibrations at Γ", "program": "dft", "known_error": "In our tests on six simple semiconductors and halides, the electrons' coupling lay within 20% of the value that follows from measurements in five (listed by Devreese, arXiv:cond-mat/0004497) and was half of it in CuCl (whose measured phonon we took from memory), and holes, edges of d or f bands and compounds of Pb, Bi or Po weren't tested."}, "notes": ["Spin–orbit coupling is left out. Where an edge is made of the levels of As, other than s levels, it can change that carrier's mass severalfold, and the other values change with the mass.", "Masses are in electron masses, at the polar phonons' energy from each band edge, and α is the Fröhlich coupling. The model leaves out short-range forces, which can trap a carrier whatever its α.", "Here k is in the reciprocal vectors of the cell that is given.", "The remaining notes are on the crystal's structure and ground state.", "The gap in r²SCAN is typically 20 to 30% too narrow, by our tests."], "caution": "Some of these results are doubtful; see the notes after them.", "structure": {"cell": {"a": 5.749, "c": 20.505}, "sites": [["K", "3a", 0, 0, 0], ["K", "6c", 0, 0, 0.4105], ["Cu", "9d", 0.5, 0, 0.5], ["As", "6c", 0, 0, 0.2469]], "relaxed_in": "r²SCAN", "starting_structure": "a calculated one from the Materials Project"}, "values": {"electron_frohlich_coupling": null, "electron_polaron_binding_meV": null, "electron_polaron_mass_m_e": null, "hole_frohlich_coupling": 1.87, "hole_polaron_binding_meV": 30, "hole_polaron_mass_m_e": 1.6, "mean_longitudinal_polar_phonon_meV": 16}, "ground_state": {"method": "r²SCAN", "program": "dft", "energy_above_hull_meV_per_atom": 0, "magnetic_order": "none"}, "notes_on_the_results": {"notes": ["ε∞ is 7.05 and ε₀ is 11.3, and 1/ε∞ − 1/ε₀, as a mean over directions, is 0.0548. The longitudinal polar modes that screen most lie between 11 and 32 meV.", "Electrons, at the zone-boundary point k = (0, 0.5, 1): the conductivity mass is 0.42, and α uses ⟨√m⟩² = 0.48. Summed over the polar modes, α is 1.17, and with a mean phonon of 16 meV the length √(ħ/2mω) is 22.4 Å. The polaron is bound by 18.5 meV, and its mass is 0.53. With the band's anisotropy, the coupling is taken to add to the polaron's mass as α = 1.33 would in a round band. By direction and band, the masses run from about 0.21 to 1.1 or more, so one mass stands for them only roughly. None of these numbers for the electrons counts as a value, since in r²SCAN another valley at the zone-boundary point k = (0, 0, 1.5), or a flat stretch of the band, lies within 0.05 eV of their edge, and the model leaves that out.", "Holes, at the zone-boundary point k = (0, 0, 1.5): the conductivity mass is 1.1, and α uses ⟨√m⟩² = 1.2, over 2 bands. Summed over the polar modes, α is 1.87, and with a mean phonon of 16 meV the length √(ħ/2mω) is 14.5 Å. The polaron is bound by 29.9 meV, and its mass is 1.6. The bands' mixing, which is left out, would make the polaron heavier. By direction and band, the masses run from about 0.46 to 3.0 or more, so one mass stands for them only roughly. Another valley at the zone-boundary point k = (0, 0.5, 1), 0.12 eV further from the gap, is left out.", "With so narrow a calculated gap, ε∞ and a light band's mass can be far off, and the polarons' values with them."]}, "run_times": {"this_property": ["r²SCAN DFPT Γ-point phonons, permittivity and Born charges with their ground state (8 atoms, 196 k-points, further k-points of its own for the field's response): 44 s on 16 vCPUs (AMD EPYC).", "r²SCAN single point with band energies, 7 runs (8 atoms, 4×4×4 k-mesh): from 8 s (bands at 10 k-points) to 20 s (bands at 98 k-points) on 4 vCPUs (AMD EPYC), summing to 76 s.", "Together these used 17 vCPU-minutes."]}}